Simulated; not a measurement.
{"material": "P6/mmm LaCu₂(10-10) on P4/mcc NbTe₄(100)", "family": "joints between two conductors", "design": {"substrate": "NbTe4", "film": "LaCu2", "fit": 1}, "method": "One abrupt interface between two stoichiometric slabs in vacuum, at 0 K, with the film strained to the substrate. Indices are on the axes of each space group's standard setting. Each crystal was relaxed beforehand in r²SCAN+rVV10 in VASP. The learned potential PET-MAD ranked its faces and endings, and with D3 chose the arrangement, and but for magnetic metals and some other magnets set the film's thinning and inner displacements and each slab's far face, which DFT holds as they are. r²SCAN+rVV10 in our DFT code (PAW, 480 eV, dipole correction) relaxed up to 6 Å on each side of the interface, and the same atoms of each slab alone, for up to three pairs of endings. The values are those of the pair with the highest work of separation less the cost of its two cuts, which is the potential's less what the bare slabs gain in DFT.", "check_against_measurements": {"summary": "The works were compared with published values for 30 pairs. The 6 pairs of solid elements, whose values rest on estimated surface energies, were 0.27 J/m² off (root mean square), but the 24 of a metal on a carbide, nitride or boride, mostly measured as liquid drops and then raised by 28% (the median by which the solid metals' calculated surface energies exceed their liquids' measured surface tensions), were 1.3 J/m² too high on average, and their differences hardly beat predicting none (1.15 against 1.26 J/m²). The work functions of 41 faces, nearly all of elements, were 0.31 eV off, and 0.11 eV too low on average. Works between other compounds, and the distance, are unchecked. About a fifth of the library was added after this comparison: most of its magnets, ordered alloys and semimetals, every crystal of over 24 atoms, and those with Pr, Nd or a noble gas.", "properties": {"work of separation": {"bar": "missed, with an error in a change of 1.18 J/m², against a bar of 0.45 and 1.44 for predicting no change", "least_change_taken_as_resolved": "1.45 J/m²"}, "contact potential": {"bar": "missed, with an error in a change of 0.41 eV, against a bar of 0.30 and 0.82 for predicting no change", "least_change_taken_as_resolved": "0.45 eV"}}}, "warnings": ["Nothing tests how far the two crystals would react in time, or whether this interface could be grown. Other faces, endings or oxygen contents can give very different values."], "caution": "Some of these results are doubtful; see the notes after them.", "substrate": {"formula": "NbTe4", "space_group": "P4/mcc", "lattice_lengths_A": [6.55, 6.55, 6.895], "face": "(100)", "cells_in_the_ending": 1, "outer_planes_before_relaxing": "Te₂, Te₂ at 1.2 Å, Nb₂ at 2.1 Å", "on_the_relaxed_bare_face": "each element's outermost atom lies at a depth of 0.0 Å for Te and 2.2 Å for Nb", "bare_work_function_eV": 4.87}, "film": {"formula": "LaCu2", "space_group": "P6/mmm", "lattice_lengths_A": [4.283, 4.283, 3.848], "face": "(10-10)", "cells_in_the_ending": 1, "outer_planes_before_relaxing": "La, Cu at 1.2 Å, Cu at 2.5 Å", "on_the_relaxed_bare_face": "each element's outermost atom lies at a depth of 0.0 Å for La and 1.0 Å for Cu", "note": "The lattice lengths are the unstrained crystal's, and the bare levels the strained film's.", "bare_work_function_eV": 2.8}, "fit": "8 cells of LaCu₂(10-10) on 3 of NbTe₄(100), with [2-423] along [011], in 135.5 Å² and 156 atoms; the film is strained by +4.6% and −1.8% in the plane and −1.8% along its normal", "values": {"work_of_separation_J_per_m2": 2.26, "shortest_distance_across_A": 2.53, "contact_potential_eV": -2.07}, "standard_errors": {}, "definitions": {"work_of_separation_J_per_m2": "The energy to part the interface into two relaxed slabs, with the film still strained.", "shortest_distance_across_A": "The shortest distance between an atom of the substrate and one of the film.", "contact_potential_eV": "The film's work function less the substrate's, on the bare faces that join."}, "search": ["the learned potential PET-MAD, with D3's dispersion, relaxed 30 placings of 3 pairs of endings, and has a work of separation of 2.34 J/m² for this one", "NbTe₄ ends, before relaxing and in one cell of its face, in Te₂, Te₂ at 1.2 Å, Nb₂ at 2.1 Å", "LaCu₂ ends, before relaxing and in one cell of its face, in La, Cu at 1.2 Å, Cu at 2.5 Å"], "other_endings": ["in the same DFT with LaCu₂ ending in Cu, La at 1.2 Å, Cu at 2.5 Å, which ranks 0.38 J/m² behind: contact potential −0.93 eV and work of separation 1.78 J/m², with a bare work function of 3.93 eV for LaCu₂ and Cu–Te nearest across (its joined cell's furthest atom, of Cu, moved 0.90 Å)", "in the same DFT with LaCu₂ ending in Cu, Cu at 1.2 Å, La at 2.5 Å, which ranks 0.40 J/m² behind: contact potential −0.76 eV and work of separation 1.79 J/m², with a bare work function of 4.11 eV for LaCu₂ and Cu–Te nearest across (its joined cell's furthest atom, of Cu, moved 2.88 Å; less sure, for a rearranged joined cell, a rearranged bare slab and the start of a reaction or of mixing)"], "bonding": "shortest distance across 2.53 Å (Cu–Te, the film's atom first); contacts within 1.17 times their covalent radii and 0.7 Å of both atoms' shortest: Cu–Te 5.2 per nm² at 2.53–3.05 Å, La–Te 26.6 per nm² at 3.09–3.79 Å", "structure": {"cell_A": [[6.55, 6.895, 0.0], [-13.099, 6.895, 0.0], [0.0, 0.0, 40.32]], "symbols": "Te Te Te Te Nb Nb Te Te Te Te Te Te Te Te Nb Nb Te Te Te Te Te Te Te Te Nb Nb Te Te Te Te Te Te Te Te Nb Nb Te Te Te Te Te Te Te Te Nb Nb Te Te Te Te Te Te Te Te Nb Nb Te Te Te Te Cu Cu La Cu Cu La Cu Cu La Cu Cu La Cu Cu La Cu Cu La Cu Cu La Cu Cu La Cu Cu La Cu Cu La Cu Cu La Cu Cu La Cu Cu La Cu Cu La Cu Cu La Cu Cu La Cu Cu La Cu Cu La Cu Cu La Cu Cu La Cu Cu La Cu Cu La Cu Cu La Cu Cu La Cu Cu La Cu Cu La Cu Cu La Cu Cu La Cu Cu La Cu Cu La Cu Cu La Cu Cu La", "substrate_atoms": 60, "positions_from_the_learned_potential_A": [[-0.64, 6.89, 7.14], [-5.92, 10.35, 7.14], [-4.49, 6.89, 8.23], [-2.07, 10.35, 8.23], [-6.55, 12.07, 9.36], [-6.55, 8.63, 9.35], [-2.15, 6.9, 10.22], [-4.4, 10.35, 10.22], [-5.52, 6.9, 11.46], [-1.03, 10.34, 11.46], [-0.92, 6.79, 13.59], [-5.42, 10.42, 13.38], [-4.46, 6.78, 14.62], [-2.11, 10.45, 15.13], [-6.37, 11.66, 15.69], [-6.49, 8.64, 15.27], [-2.28, 6.49, 16.53], [-4.47, 9.91, 16.72], [-5.65, 6.81, 18.59], [-9.74, 5.18, 19.05], [-7.19, 6.89, 7.14], [0.63, 3.45, 7.14], [-11.04, 6.89, 8.23], [-8.61, 10.35, 8.23], [-0.0, 5.18, 9.36], [-0.0, 1.73, 9.35], [-8.7, 6.9, 10.22], [2.15, 3.45, 10.22], [-12.07, 6.9, 11.46], [-7.58, 10.34, 11.46], [-7.61, 6.85, 13.4], [0.97, 3.55, 13.61], [-10.88, 6.77, 15.19], [-8.55, 10.49, 14.65], [0.09, 5.18, 15.71], [0.57, 2.02, 15.87], [-8.45, 7.28, 16.7], [2.48, 3.89, 16.63], [-11.49, 8.48, 18.7], [-7.24, 10.5, 18.54], [5.91, 6.89, 7.14], [-5.92, 3.45, 7.14], [2.06, 6.89, 8.23], [-2.07, 3.45, 8.23], [-6.55, 5.18, 9.36], [-0.0, 8.63, 9.35], [4.4, 6.9, 10.22], [-4.4, 3.45, 10.22], [1.03, 6.9, 11.46], [-1.03, 3.45, 11.46], [5.74, 7.04, 14.27], [-5.79, 3.35, 13.9], [2.04, 7.22, 15.92], [-1.73, 3.08, 16.61], [-6.54, 5.51, 15.77], [-0.34, 8.42, 15.92], [4.33, 6.93, 18.71], [-5.31, 3.57, 17.35], [-1.51, 8.68, 18.71], [0.21, 5.29, 18.76], [4.22, 6.94, 33.18], [-0.28, 0.91, 32.2], [-8.05, 12.11, 30.95], [2.18, 6.08, 29.75], [4.22, 6.94, 28.57], [3.0, 4.36, 27.34], [4.22, 6.94, 26.11], [-0.29, 0.94, 24.95], [-8.13, 12.11, 23.73], [2.11, 6.23, 22.41], [4.18, 6.99, 21.33], [2.98, 4.34, 20.02], [-3.96, 3.49, 33.18], [-1.92, 4.35, 32.2], [-3.14, 1.77, 30.95], [0.54, 9.52, 29.75], [-3.96, 3.49, 28.57], [1.36, 7.8, 27.34], [-3.96, 3.49, 26.11], [-1.91, 4.33, 24.92], [-3.14, 1.77, 23.71], [0.63, 9.36, 22.4], [-3.91, 3.43, 21.35], [1.49, 8.05, 19.55], [0.13, 5.22, 33.18], [2.17, 6.08, 32.2], [0.95, 3.49, 30.95], [-1.92, 4.35, 29.75], [0.13, 5.22, 28.57], [-1.1, 2.63, 27.34], [0.13, 5.22, 26.11], [2.17, 6.09, 24.92], [0.93, 3.56, 23.67], [-1.91, 4.43, 22.42], [-0.04, 5.68, 21.34], [-1.07, 2.67, 20.03], [-9.69, 5.22, 33.18], [-7.65, 6.08, 32.2], [-2.32, 10.39, 30.95], [-5.19, 11.25, 29.75], [-9.7, 5.22, 28.57], [-4.37, 9.53, 27.34], [-9.69, 5.22, 26.11], [-7.64, 6.04, 24.96], [-2.29, 10.3, 23.71], [-5.2, 11.16, 22.54], [-9.72, 5.24, 21.58], [-4.4, 9.39, 20.04], [-5.6, 6.94, 33.18], [-3.56, 7.8, 32.2], [-4.78, 5.22, 30.95], [-7.65, 6.08, 29.75], [-5.6, 6.94, 28.57], [-6.83, 4.36, 27.34], [-5.6, 6.94, 26.11], [-3.56, 7.79, 24.9], [-4.75, 5.2, 23.7], [-7.65, 6.13, 22.51], [-5.6, 6.9, 21.35], [-6.88, 4.33, 20.22], [-1.51, 8.66, 33.18], [0.54, 9.52, 32.2], [-0.68, 6.94, 30.95], [-3.56, 7.8, 29.75], [-1.51, 8.66, 28.57], [-2.73, 6.08, 27.34], [-1.51, 8.66, 26.11], [0.56, 9.54, 24.91], [-0.69, 6.94, 23.83], [-3.46, 7.65, 22.38], [-1.28, 8.23, 21.32], [-2.81, 5.9, 19.84], [-11.33, 8.66, 33.18], [-9.29, 9.52, 32.2], [-10.51, 6.94, 30.95], [-0.28, 0.91, 29.75], [-11.33, 8.66, 28.57], [-6.01, 12.97, 27.34], [-11.33, 8.66, 26.11], [-9.29, 9.54, 24.93], [-10.53, 6.97, 23.81], [-0.34, 0.97, 22.5], [-11.37, 8.66, 21.4], [-6.06, 12.89, 20.28], [-7.24, 10.39, 33.18], [-5.19, 11.25, 32.2], [-6.42, 8.66, 30.95], [-9.29, 9.52, 29.75], [-7.24, 10.39, 28.57], [-8.47, 7.8, 27.34], [-7.24, 10.39, 26.11], [-5.18, 11.23, 24.97], [-6.41, 8.63, 23.73], [-9.31, 9.51, 22.45], [-7.23, 10.33, 21.39], [-8.48, 7.86, 20.0]], "relaxed_positions_A": [[-0.64, 6.89, 7.14], [-5.92, 10.35, 7.14], [-4.49, 6.89, 8.23], [-2.07, 10.35, 8.23], [-6.55, 12.07, 9.36], [-6.55, 8.63, 9.35], [-2.15, 6.9, 10.22], [-4.4, 10.35, 10.22], [-5.52, 6.9, 11.46], [-1.03, 10.34, 11.46], [-0.92, 6.76, 13.62], [-5.51, 10.33, 13.47], [-4.54, 6.84, 14.66], [-2.06, 10.41, 15.02], [-6.38, 11.69, 15.73], [-6.53, 8.63, 15.53], [-2.28, 6.55, 16.5], [-4.39, 10.04, 16.67], [-5.67, 6.88, 18.53], [-9.74, 5.19, 19.09], [-7.19, 6.89, 7.14], [0.63, 3.45, 7.14], [-11.04, 6.89, 8.23], [-8.61, 10.35, 8.23], [-0.0, 5.18, 9.36], [-0.0, 1.73, 9.35], [-8.7, 6.9, 10.22], [2.15, 3.45, 10.22], [-12.07, 6.9, 11.46], [-7.58, 10.34, 11.46], [-7.56, 6.92, 13.44], [0.93, 3.53, 13.67], [-11.02, 6.8, 15.07], [-8.55, 10.46, 14.69], [0.08, 5.21, 15.76], [0.49, 1.99, 15.98], [-8.58, 7.12, 16.64], [2.44, 3.87, 16.61], [-11.5, 8.46, 18.72], [-7.24, 10.48, 18.4], [5.91, 6.89, 7.14], [-5.92, 3.45, 7.14], [2.06, 6.89, 8.23], [-2.07, 3.45, 8.23], [-6.55, 5.18, 9.36], [-0.0, 8.63, 9.35], [4.4, 6.9, 10.22], [-4.4, 3.45, 10.22], [1.03, 6.9, 11.46], [-1.03, 3.45, 11.46], [5.66, 7.03, 14.4], [-5.75, 3.33, 13.86], [2.04, 7.22, 15.87], [-1.77, 3.14, 16.72], [-6.58, 5.45, 15.76], [-0.34, 8.45, 15.96], [4.34, 6.91, 18.72], [-5.29, 3.61, 17.37], [-1.49, 8.73, 18.7], [0.23, 5.31, 18.78], [4.22, 6.94, 33.21], [-0.29, 0.9, 32.24], [-8.06, 12.11, 30.99], [2.17, 6.08, 29.78], [4.22, 6.94, 28.61], [2.99, 4.35, 27.38], [4.22, 6.94, 26.15], [-0.3, 0.91, 24.99], [-8.16, 12.1, 23.75], [2.09, 6.25, 22.42], [4.16, 6.99, 21.35], [2.97, 4.33, 20.02], [-3.97, 3.49, 33.21], [-1.93, 4.35, 32.24], [-3.15, 1.77, 30.99], [0.53, 9.52, 29.78], [-3.97, 3.49, 28.61], [1.35, 7.8, 27.38], [-3.97, 3.49, 26.15], [-1.93, 4.35, 24.95], [-3.14, 1.78, 23.72], [0.64, 9.34, 22.41], [-3.91, 3.46, 21.36], [1.53, 8.07, 19.53], [0.12, 5.21, 33.21], [2.17, 6.08, 32.24], [0.95, 3.49, 30.99], [-1.92, 4.35, 29.78], [0.12, 5.21, 28.61], [-1.1, 2.63, 27.38], [0.12, 5.21, 26.15], [2.16, 6.1, 24.94], [0.91, 3.53, 23.71], [-1.93, 4.47, 22.44], [-0.02, 5.62, 21.37], [-1.06, 2.67, 20.06], [-9.7, 5.21, 33.21], [-7.66, 6.08, 32.24], [-2.33, 10.38, 30.99], [-5.2, 11.25, 29.78], [-9.7, 5.21, 28.61], [-4.38, 9.52, 27.38], [-9.7, 5.21, 26.15], [-7.65, 6.06, 24.99], [-2.3, 10.31, 23.74], [-5.19, 11.15, 22.57], [-9.71, 5.24, 21.62], [-4.39, 9.4, 20.03], [-5.61, 6.94, 33.21], [-3.56, 7.8, 32.24], [-4.79, 5.21, 30.99], [-7.66, 6.08, 29.78], [-5.61, 6.94, 28.61], [-6.84, 4.35, 27.38], [-5.61, 6.94, 26.15], [-3.56, 7.77, 24.93], [-4.77, 5.22, 23.73], [-7.66, 6.19, 22.53], [-5.59, 6.92, 21.38], [-6.86, 4.38, 20.24], [-1.51, 8.66, 33.21], [0.53, 9.52, 32.24], [-0.69, 6.94, 30.99], [-3.56, 7.8, 29.78], [-1.52, 8.66, 28.61], [-2.74, 6.08, 27.38], [-1.51, 8.66, 26.15], [0.56, 9.53, 24.93], [-0.69, 6.94, 23.83], [-3.44, 7.66, 22.39], [-1.3, 8.29, 21.32], [-2.84, 5.91, 19.77], [-11.34, 8.66, 33.21], [-9.29, 9.52, 32.24], [-10.52, 6.94, 30.99], [-0.29, 0.9, 29.78], [-11.34, 8.66, 28.61], [-6.02, 12.97, 27.38], [-11.34, 8.66, 26.15], [-9.29, 9.53, 24.96], [-10.53, 6.96, 23.82], [-0.35, 0.91, 22.53], [-11.38, 8.63, 21.44], [-6.09, 12.85, 20.28], [-7.25, 10.38, 33.21], [-5.2, 11.25, 32.24], [-6.42, 8.66, 30.99], [-9.29, 9.52, 29.78], [-7.25, 10.38, 28.61], [-8.47, 7.8, 27.38], [-7.25, 10.39, 26.15], [-5.2, 11.24, 25.01], [-6.39, 8.65, 23.77], [-9.32, 9.47, 22.47], [-7.25, 10.31, 21.45], [-8.45, 7.9, 19.92]], "largest_force_eV_per_A": 0.045}, "notes_on_the_results": {"warnings": ["The joined cell has rearranged, moving an atom of Te in NbTe₄ by 3.1 Å, and another search could end elsewhere.", "In the joined cell, through much of the slab of NbTe₄, some distances between neighbours have changed by about 0.5 Å beyond any strain, so it may no longer have the structure that is named."]}, "run_times": ["structure search with the learned potential PET-MAD and D3 (156 atoms): 224 s on 16 vCPUs (AMD EPYC).", "r²SCAN+rVV10 relaxation of a slab in our DFT code, 4 runs (60 to 156 atoms): 68 to 1,192 s each on 16 vCPUs (Intel Xeon).", "r²SCAN+rVV10 single point of a slab in our DFT code, 4 runs (60 to 156 atoms): 54 to 702 s each on 16 vCPUs (Intel Xeon).", "r²SCAN+rVV10 relaxation of a slab in our DFT code, 3 runs (96 to 156 atoms): 1,144 to 1,469 s each on 16 vCPUs (AMD EPYC, Intel Xeon).", "r²SCAN+rVV10 single point of a slab in our DFT code, 2 runs (96 atoms): 734 to 1,314 s each on 16 vCPUs (Intel Xeon).", "r²SCAN+rVV10 relaxation of a slab in our DFT code (156 atoms): 3,959 s on 16 vCPUs (AMD EPYC).", "r²SCAN+rVV10 single point of a slab in our DFT code (156 atoms): 1,065 s on 60 vCPUs (Intel Xeon).", "a step, with no result as it stopped with an error, 2 runs: 637 to 953 s each on 16 vCPUs (Intel Xeon)."]}